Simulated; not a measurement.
{"formula": "FrAuGa", "space_group": "Cmce", "property": "Mössbauer parameters", "of": {"nucleus": "197Au"}, "method": {"name": "r²SCAN", "program": "dft", "known_error": "Those of linear gold(I) were 11 to 38% too small, and those of square-planar gold(III) up to 1.9 mm/s off, most of all where the measured one is near zero."}, "notes": ["Spin–orbit coupling is left out, which can move the gradients at and beside Au. In our tests it moved some heavy elements' by next to nothing, and Bi's in Bi₂Se₃ by over half.", "The line was fitted to shifts from −1.47 to +2.45 mm/s, so one outside that range may be further off.", "The remaining notes are on the crystal's structure and ground state.", "Nearly all the compounds of Fr from which the hull is built are copies of like elements' compounds, so a missing competing phase is likelier than usual."], "caution": "The crystal's structure or ground state is in some doubt; see the notes after the results.", "values": {"sites": {"Au": {"isomer_shift_mm_per_s": null, "quadrupole_splitting_mm_per_s": -5.33, "Vzz_1e21_V_per_m2": -50.0, "asymmetry": 0.18, "Vzz_axis": "towards a neighbouring Ga"}}}, "structure": {"cell": {"a": 12.272, "b": 8.457, "c": 8.446}, "sites": [["Fr", "8d", 0.1806, 0, 0], ["Au", "8f", 0, 0.1887, 0.3118], ["Ga", "8f", 0, 0.1038, 0.6043]], "relaxed_in": "r²SCAN", "starting_structure": "a guess, made by putting other elements into another crystal's structure, with its cell estimated from like compounds, by learned potentials and a fit to DFT's volumes"}, "ground_state": {"method": "r²SCAN", "program": "dft", "energy_above_hull_meV_per_atom": 0, "magnetic_order": "none"}, "notes_on_the_results": {"notes": ["The parameters are for atoms at rest. Velocities are for the γ ray of 77.3 keV. The splitting has the sign of eQVzz, for the ground level's tabulated quadrupole moment Q of +547 mb (Stone, IAEA, INDC(NDS)-0833, 2021).", "At Au the isomer shift comes out as +5.06 mm/s.", "By Löwdin's projections in the DFT code, Au's d orbitals hold 9.71 electrons, and dxy + dx²−y² − (dxz + dyz)/2 − dz² is +0.14, with z along the axis of Vzz. These counts move charge from anions to cations, so they compare only between sites with like neighbours, and to about 0.03 electron. A positive imbalance makes Vzz more positive, but uneven p orbitals, which aren't counted, often outweigh it.", "The isomer shift is against a source in Pt, from the density at the nucleus by a straight line that is fitted to the measured shifts of 12 sites. It misses those by nearly a fifth of their range, so the shift isn't given as a value.", "The remaining notes are on the crystal's structure and ground state.", "The ground state's bands, in r²SCAN, touch or overlap only slightly, and that functional can close a real gap."]}, "run_times": {"this_property": ["r²SCAN single point with electric field gradients (12 atoms, 432 k-points): 2.2 min on 4 vCPUs (Intel Xeon).", "r²SCAN single point with electric field gradients on a coarser k-mesh as a check (12 atoms, 192 k-points): 65 s on 4 vCPUs (Intel Xeon).", "r²SCAN single point (12 atoms, 192 k-points): 37 s on 16 vCPUs (Intel Xeon).", "Together these used 23 vCPU-minutes."]}}